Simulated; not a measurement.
{"formula": "Sr3TaAs4", "space_group": "Pnma", "property": "electric field gradients and quadrupole couplings", "method": {"name": "r²SCAN+rVV10", "program": "dft", "known_error": "In our tests on 74 crystals, 83 quadrupole couplings of various elements lay typically 10% from the measured ones, and within 25% four times in five, though small ones can be far off."}, "notes": ["The gradients are for atoms at rest. Vzz is the tensor's principal value of largest size. A coupling is the size of eQVzz/h, for the isotope's tabulated quadrupole moment Q (Stone, IAEA, INDC(NDS)-0833, 2021). A site's number counts its element's sites in the structure's order.", "Spin–orbit coupling is left out, which can move the gradients at and beside Ta. In our tests it moved some heavy elements' by next to nothing, and Bi's in Bi₂Se₃ by over half."], "caution": "Some of these results are doubtful; see the notes after them.", "structure": {"cell": {"a": 8.817, "b": 10.563, "c": 9.604}, "sites": [["Sr", "4c", 0.1351, 0.25, 0.0802], ["Sr", "8d", 0.0576, 0.5501, 0.3058], ["Ta", "4c", 0.236, 0.25, 0.522], ["As", "4c", 0.1864, 0.25, 0.7676], ["As", "4c", 0.4907, 0.25, 0.0985], ["As", "8d", 0.1444, 0.5407, 0.9791]], "relaxed_in": "r²SCAN+rVV10", "starting_structure": "a calculated one from the Alexandria database"}, "values": {"sites": {"Sr1": {"Vzz_1e21_V_per_m2": -3.1, "asymmetry": 0.56, "isotope": "87Sr", "quadrupole_coupling_size_MHz": 22.9, "highest_NQR_line_MHz": 3.71}, "Sr2": {"Vzz_1e21_V_per_m2": 2.8, "asymmetry": 0.63, "isotope": "87Sr", "quadrupole_coupling_size_MHz": 20.6, "highest_NQR_line_MHz": 3.33}, "Ta": {"Vzz_1e21_V_per_m2": 12.7, "asymmetry": 0.25, "isotope": "181Ta", "quadrupole_coupling_size_MHz": 975, "highest_NQR_line_MHz": 208}, "As1": {"Vzz_1e21_V_per_m2": -9.06, "asymmetry": 0.23, "Vzz_axis": "towards a neighbouring Ta", "isotope": "75As", "quadrupole_coupling_size_MHz": 68.1, "highest_NQR_line_MHz": 34.4}, "As2": {"Vzz_1e21_V_per_m2": -13.0, "asymmetry": 0.25, "Vzz_axis": "towards a neighbouring Ta", "isotope": "75As", "quadrupole_coupling_size_MHz": 97.8, "highest_NQR_line_MHz": 49.4}, "As3": {"Vzz_1e21_V_per_m2": 20.4, "asymmetry": 0.46, "Vzz_axis": "at 60° to its shortest bond (to Ta)", "isotope": "75As", "quadrupole_coupling_size_MHz": 154, "highest_NQR_line_MHz": 79.5}}}, "ground_state": {"method": "r²SCAN+rVV10", "program": "dft", "energy_above_hull_meV_per_atom": 67, "magnetic_order": "none"}, "notes_on_the_results": {"notes": ["By Löwdin's projections, As1's p orbital along the axis of Vzz holds 1.29 electrons, and the two across it 1.28 each on average; As2's p orbital along the axis of Vzz holds 1.34 electrons, and the two across it 1.29 each on average; As3's p orbital along the axis of Vzz holds 1.05 electrons, and the two across it 1.35 each on average. These counts move charge from anions to cations, so they compare only between sites with like neighbours, and to about 0.03 electron. In our tests such counts followed large changes of a gradient, but not always those of about 10%.", "At Sr1, Sr2 and Ta, a coarser mesh of k-points may change the gradient by up to a quarter, or by 0.04 × 10²¹ V/m² where it is small.", "The remaining notes are on the crystal's structure and ground state.", "The ground state's bands, in r²SCAN+rVV10, touch or overlap only slightly, and that functional can close a real gap."]}, "run_times": {"this_property": ["r²SCAN+rVV10 single point with electric field gradients, 2 runs (32 atoms): 31 s (72 k-points) and 55 s (120 k-points) on 16 vCPUs (Intel Xeon).", "r²SCAN+rVV10 single point (32 atoms, 120 k-points): 2.2 min on 16 vCPUs (Intel Xeon).", "Together these used 58 vCPU-minutes."]}}